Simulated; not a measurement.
{"formula": "TlSr2Cu2AmO7", "space_group": "Pmm2", "property": "magnetic ordering temperature, exchange couplings and magnons", "method": {"name": "r²SCAN linear response, with a classical Monte Carlo", "program": "The DFT code and UppASD 6.0.2", "known_error": "On insulators it came within a fifth of the measured ordering temperature for 10 of 16 in our first test, but within a quarter for only 3 of 11 in a second, where it gave 0.5 to 5 times the measured one."}, "notes": ["These values belong to the calculated collinear order, which may well not be the real one, and another order would have others.", "The spins are turned slightly, with all the electrons free to relax, and the energy is mapped on E = −Σ J e·e over pairs of unit vectors, so a positive J favours parallel spins.", "The response is on a k-mesh of 243 points, with 272 empty bands and a smearing of 0.1 eV.", "The response leaves out the U with which the crystal was relaxed.", "The Curie–Weiss temperature is much rougher than an ordering temperature, and can have the wrong sign where couplings compete.", "On Cu, r²SCAN's magnons are probably too high, as Sr₂CuO₂Cl₂'s are by over half.", "The remaining notes are on the crystal's structure and ground state.", "Nearly all the compounds of Am from which the hull is built are copies of like elements' compounds, so a missing competing phase is likelier than usual.", "A partly filled 5f shell has several states in r²SCAN, and a calculation can end in one that is up to 0.1 eV per atom above the lowest, with another gap and another ranking of the magnetic orders. In our tests against measurement, r²SCAN bound trivalent americium too weakly, by about 0.8 eV for each Am atom, and tetravalent by 0.4. So it can make americium divalent where it really isn't.", "The ground state's moments on americium are the spins alone, without the orbital moments that spin–orbit coupling brings. In trivalent americium, the usual kind, the orbital moment cancels the spin, so americium may really have no moment.", "r²SCAN puts the filled 5f levels of americium too high and the empty ones too low, so the real gap may be much wider than r²SCAN's, as it was by 1.5 to 2 eV in our tests of three dioxides.", "With spin–orbit coupling a gap in r²SCAN+U is usually too narrow, so it needn't be nearer the real one than the gap without.", "r²SCAN+U can choose the wrong magnetic order, or give one to a crystal that really has none.", "Where Cu is beyond divalent, the gap and the moments can be false: r²SCAN with a U gave both to LaCuO₃, whose films are paramagnetic metals (Wang et al., arXiv:2504.07369, 2025)."], "caution": "Some of these results are doubtful; see the notes after them.", "structure": {"cell": {"a": 3.834, "b": 12.053, "c": 3.85}, "sites": [["Tl", "1a", 0, 0, 0], ["Sr", "2h", 0.5, 0.2066, 0.4436], ["Cu", "2g", 0, 0.359, 0.941], ["Am", "1d", 0.5, 0.5, 0.4412], ["O", "1c", 0.5, 0, 0.3609], ["O", "2g", 0, 0.1715, 0.9213], ["O", "2g", 0, 0.3745, 0.4408], ["O", "2h", 0.5, 0.3751, 0.9418]], "relaxed_in": "r²SCAN+U (U = 3 eV on Cu)", "starting_structure": "a guess, made by putting other elements into another crystal's structure, with its cell estimated from like compounds, by learned potentials and a fit to DFT's volumes"}, "values": {"neel_temperature_K": null}, "ground_state": {"method": "r²SCAN+U", "program": "dft", "energy_above_hull_meV_per_atom": 34, "magnetic_order": "antiferromagnetic"}, "notes_on_the_results": {"notes": ["Because of the f moments of Am, none of the figures below is given as a value.", "In this calculation it has a gap of only 0.06 eV. That is judged on a k-mesh, between whose points so narrow a gap may close. Its spins are Cu 0.54 and Am 5.79 μB, with what they induce around them. Spin–orbit coupling is left out, and the functional describes the f moments of Am badly, so what follows may be far from the truth.", "The chief couplings in meV, each with the first atom's number of such neighbours and how their spins lie: Cu–Am −5.4 (4 at 3.20 Å, half opposed), +1.0 (2 at 6.30 Å, opposed), +0.6 (2 at 6.30 Å, parallel), +1.0 (2 at 6.32 Å, opposed), +0.6 (2 at 6.32 Å, parallel); Cu–Cu −0.7 (1 at 3.40 Å, parallel), −17.0 (2 at 3.83 Å, opposed), −17.4 (2 at 3.85 Å, opposed), +5.0 (2 at 5.43 Å, parallel), +1.8 (2 at 5.43 Å, parallel), −0.21 (1 at 8.65 Å, opposed); Am–Am −0.25 (2 at 3.83 Å, opposed), +0.03 (2 at 3.85 Å, opposed). They are chosen by strength, number and nearness, and the strongest left out is Am–Am +1.8 (2 at 5.43 Å, parallel), +0.1 (2 at 5.43 Å, parallel).", "All of one atom's couplings add up to: Cu +89.0, Am +3.82 meV. In such a sum each counts as positive where it favours this order. The model fades them out between 7 and 14 Å, and each sum is of the faded ones, though the chief couplings are given whole. In the model, parallel spins lie 62 meV per spin above this order, with the structure held.", "Cooled in UppASD, the model ends in a spiral or canted state, 0.49 meV per spin below this order. That gain is 1.6% of the cooled state's energy. In that state the Cu–Am pairs at 3.20 Å that are parallel in this order have a mean cosine of −0.11, and the Cu–Am pairs at 3.20 Å that are opposed in this order have a mean cosine of −0.11.", "In a classical Monte Carlo (UppASD) the cooled state orders at 99 K, against 345 K in mean field. That state isn't the collinear order that was calculated. Couplings from small turns may not hold so far from the calculated order, so they suggest only that turning some spins would lower it. In one direction its order has next to no stiffness, since its layers or chains are hardly coupled or since couplings cancel, and a lone layer or chain of such spins never quite orders. So the Monte Carlo's figure is only an estimate: the temperature at which the order spreads across the finite sample that was simulated, or across one of its layers. Whether and where the real crystal orders would depend on its anisotropy and on quantum fluctuations, which are left out. The Curie–Weiss temperature is −12 K for these classical spins.", "With the same couplings, quantum spins that all had one S would have mean-field and Curie–Weiss temperatures (S + 1)/S times as large as these classical ones. But the model's moments differ in size, and if the real spins do too, no such factor holds."]}, "run_times": {"this_property": ["r²SCAN single point (26 atoms, 48 k-points, spin-polarised, light settings): 62 s on 16 vCPUs (Intel Xeon).", "r²SCAN single point with exchange couplings (26 atoms, 243 k-points, spin-polarised): 2.1 h on 32 vCPUs (Intel Xeon).", "UppASD, classical Heisenberg Monte Carlo temperature scan with the model's ground state (6 spins and 550 couplings per cell, supercells of some thousands of spins): 1.7 min on 16 vCPUs (AMD EPYC).", "Together these used 67 vCPU-hours."]}}